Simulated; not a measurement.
{"series": "Exchange of X in PX3 with HF, in the gas", "what_changes": "the ligand X", "about": "These values are gathered from the members' own records, and the series may have further members that aren't given here. A pair of members is compared in the methods that have both. The methods disagree on it if two put it in opposite orders, each by more than any stated margin, and it's otherwise too close to tell if one is within that margin. Signs are counted likewise. A percentage is null where the mean size is within the margin. Agreement between methods doesn't show that they're right.", "quantities": [{"quantity": "the reaction's enthalpy at 298 K, in kJ/mol", "methods_and_checks": ["Single points, in Gaussian bases, on PBE0-D3(BJ) structures, with shared vibrational and spin–orbit terms. CCSD(T) is in a triple-zeta basis, with MP2's correction to quadruple zeta. A member may never have been made. The check that follows covers only the members that are marked as within it. On 30 measured exchange enthalpies (nearly all the mean, per ligand, of replacing all of a centre's halides, methyls or hydrides with HF or water), ωB97M-V is off by a mean of 5 kJ/mol (11%), and passes the marks that were set beforehand."], "members": [{"member": "PH3 (X = H)", "note": "It's within the check.", "ωB97M-V": 9.5, "PBE0-D3(BJ)": 20.4, "r²SCAN-D4": 10.5, "ωB97M(2)": 13.0, "CCSD(T)": 15.7}, {"member": "PMe3 (X = Me)", "note": "It's within the check.", "ωB97M-V": -68.7, "PBE0-D3(BJ)": -57.3, "r²SCAN-D4": -69.3, "ωB97M(2)": -65.0, "CCSD(T)": -60.0}, {"member": "PEt3 (X = Et)", "note": "It's within the check.", "ωB97M-V": -65.4, "PBE0-D3(BJ)": -54.2, "r²SCAN-D4": -66.7, "ωB97M(2)": -61.3, "CCSD(T)": -55.3}, {"member": "PCl3 (X = Cl)", "note": "It's within the check.", "ωB97M-V": -36.3, "PBE0-D3(BJ)": -24.7, "r²SCAN-D4": -32.9, "ωB97M(2)": -35.7, "CCSD(T)": -31.8}, {"member": "P(NMe2)3 (X = NMe2, dimethylamido)", "ωB97M-V": -52.3, "PBE0-D3(BJ)": -45.2, "r²SCAN-D4": -55.7, "ωB97M(2)": -48.6, "CCSD(T)": -44.7}], "agreement": {"margin": 4.0, "all methods": {"on_each_member's_sign": {"agree": 5, "disagree": 0}, "on_each_pair's_order": {"agree": 9, "disagree": 0, "too_close_to_tell": 1}}, "PBE0-D3(BJ) against ωB97M-V": {"on_each_member's_sign": {"agree": 5, "disagree": 0}, "on_each_pair's_order": {"agree": 9, "disagree": 0, "too_close_to_tell": 1}, "mean_difference": 10.4, "mean_absolute_difference_as_percent_of_the_mean_size": 22.5, "mean_absolute_difference_in_changes_between_members_as_percent_of_their_mean_size": 5.1}, "r²SCAN-D4 against ωB97M-V": {"on_each_member's_sign": {"agree": 5, "disagree": 0}, "on_each_pair's_order": {"agree": 9, "disagree": 0, "too_close_to_tell": 1}, "mean_difference": -0.18, "mean_absolute_difference_as_percent_of_the_mean_size": 4.2, "mean_absolute_difference_in_changes_between_members_as_percent_of_their_mean_size": 8.6}, "ωB97M(2) against ωB97M-V": {"on_each_member's_sign": {"agree": 5, "disagree": 0}, "on_each_pair's_order": {"agree": 9, "disagree": 0, "too_close_to_tell": 1}, "mean_difference": 3.12, "mean_absolute_difference_as_percent_of_the_mean_size": 6.7, "mean_absolute_difference_in_changes_between_members_as_percent_of_their_mean_size": 3.9}, "CCSD(T) against ωB97M-V": {"on_each_member's_sign": {"agree": 5, "disagree": 0}, "on_each_pair's_order": {"agree": 9, "disagree": 0, "too_close_to_tell": 1}, "mean_difference": 7.42, "mean_absolute_difference_as_percent_of_the_mean_size": 16.0, "mean_absolute_difference_in_changes_between_members_as_percent_of_their_mean_size": 7.4}}}, {"quantity": "the saddle point's enthalpy over the separate reactants at 298 K, in kJ/mol", "methods_and_checks": ["Single points, in Gaussian bases, on PBE0-D3(BJ) structures, with shared vibrational and spin–orbit terms. CCSD(T) is in a triple-zeta basis, with MP2's correction to quadruple zeta. A member may never have been made. The check that follows covers only the members that are marked as within it. A check on 9 measured activation energies (of β-hydride elimination from alkyls of B, Al and Ga, and of the decay of SiH4, Si2H6 and GeH4) missed its marks, as only 5 gave a saddle in PBE0. With ωB97M-V added for such saddles, 9 of the same cases give one, and ωB97M-V is off by a mean of 10 kJ/mol (6.3%), and most on Si2H6, whose saddle lies under its products. Its changes between like molecules are 83% off, and too few are clear for a verdict. Any complex of the two reactants isn't calculated here. Where a Lewis acid meets a base such as NH3 or H2O, the barrier from their complex can be higher by 100 kJ/mol or more."], "members": [{"member": "PH3 (X = H)", "ωB97M-V": 254.8, "PBE0-D3(BJ)": 249.8, "r²SCAN-D4": 240.3, "ωB97M(2)": 263.9, "CCSD(T)": 273.6}, {"member": "PMe3 (X = Me)", "ωB97M-V": 239.6, "PBE0-D3(BJ)": 238.1, "r²SCAN-D4": 222.7, "ωB97M(2)": 248.6, "CCSD(T)": 258.1}, {"member": "PEt3 (X = Et)", "ωB97M-V": 240.5, "PBE0-D3(BJ)": 238.2, "r²SCAN-D4": 220.7, "ωB97M(2)": 248.3, "CCSD(T)": 257.8}, {"member": "PCl3 (X = Cl)", "ωB97M-V": 139.1, "PBE0-D3(BJ)": 135.7, "r²SCAN-D4": 120.3, "ωB97M(2)": 147.7, "CCSD(T)": 154.2}, {"member": "P(NMe2)3 (X = NMe2, dimethylamido)", "ωB97M-V": 58.9, "PBE0-D3(BJ)": 62.7, "r²SCAN-D4": 43.4, "ωB97M(2)": 65.5, "CCSD(T)": 72.0}], "agreement": {"margin": 4.0, "all methods": {"on_each_member's_sign": {"agree": 5, "disagree": 0}, "on_each_pair's_order": {"agree": 9, "disagree": 0, "too_close_to_tell": 1}}, "PBE0-D3(BJ) against ωB97M-V": {"on_each_member's_sign": {"agree": 5, "disagree": 0}, "on_each_pair's_order": {"agree": 9, "disagree": 0, "too_close_to_tell": 1}, "mean_difference": -1.68, "mean_absolute_difference_as_percent_of_the_mean_size": 1.7, "mean_absolute_difference_in_changes_between_members_as_percent_of_their_mean_size": 4.0}, "r²SCAN-D4 against ωB97M-V": {"on_each_member's_sign": {"agree": 5, "disagree": 0}, "on_each_pair's_order": {"agree": 9, "disagree": 0, "too_close_to_tell": 1}, "mean_difference": -17.1, "mean_absolute_difference_as_percent_of_the_mean_size": 9.2, "mean_absolute_difference_in_changes_between_members_as_percent_of_their_mean_size": 2.8}, "ωB97M(2) against ωB97M-V": {"on_each_member's_sign": {"agree": 5, "disagree": 0}, "on_each_pair's_order": {"agree": 9, "disagree": 0, "too_close_to_tell": 1}, "mean_difference": 8.22, "mean_absolute_difference_as_percent_of_the_mean_size": 4.4, "mean_absolute_difference_in_changes_between_members_as_percent_of_their_mean_size": 1.3}, "CCSD(T) against ωB97M-V": {"on_each_member's_sign": {"agree": 5, "disagree": 0}, "on_each_pair's_order": {"agree": 9, "disagree": 0, "too_close_to_tell": 1}, "mean_difference": 16.6, "mean_absolute_difference_as_percent_of_the_mean_size": 8.9, "mean_absolute_difference_in_changes_between_members_as_percent_of_their_mean_size": 3.0}}}]}